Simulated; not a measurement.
{"formula": "Y2Ag3ScTe6", "space_group": "C2/m", "property": "electric field gradients and quadrupole couplings", "method": {"name": "r²SCAN+rVV10", "program": "dft", "known_error": "In our tests on 74 crystals, 83 quadrupole couplings of various elements lay typically 10% from the measured ones, and within 25% four times in five, though small ones can be far off."}, "notes": ["The gradients are for atoms at rest. Vzz is the tensor's principal value of largest size. A coupling is the size of eQVzz/h, for the isotope's tabulated quadrupole moment Q (Stone, IAEA, INDC(NDS)-0833, 2021). A site's number counts its element's sites in the structure's order.", "Spin–orbit coupling is left out, which can move the gradients at and beside Te. In our tests it moved some heavy elements' by next to nothing, and Bi's in Bi₂Se₃ by over half.", "The remaining notes are on the crystal's structure and ground state.", "r²SCAN+rVV10 puts Cu's and Ag's filled d levels too high, so such a compound's gap is typically 0.6 to 1.1 eV too narrow, and can close.", "With spin–orbit coupling a gap in r²SCAN+rVV10 is usually too narrow, so it needn't be nearer the real one than the gap without."], "values": {"sites": {"Ag1": {"Vzz_1e21_V_per_m2": -0.69, "asymmetry": 0.05}, "Ag2": {"Vzz_1e21_V_per_m2": 2.96, "asymmetry": 0.12}, "Y": {"Vzz_1e21_V_per_m2": -1.3, "asymmetry": 0.06}, "Sc": {"Vzz_1e21_V_per_m2": 0.91, "asymmetry": 0.07, "Vzz_axis": "at 22° to its shortest bond (to Te)", "isotope": "45Sc", "quadrupole_coupling_size_MHz": 4.82, "highest_NQR_line_MHz": 1.03}, "Te1": {"Vzz_1e21_V_per_m2": 9.53, "asymmetry": 0.17}, "Te2": {"Vzz_1e21_V_per_m2": -5.0, "asymmetry": 0.18}, "Te3": {"Vzz_1e21_V_per_m2": -7.09, "asymmetry": 0.31}}}, "structure": {"cell": {"a": 18.908, "b": 4.291, "c": 8.459, "beta": 102.52}, "sites": [["Ag", "2a", 0, 0, 0], ["Ag", "4i", 0.3103, 0, 0.6953], ["Y", "4i", 0.3303, 0, 0.1885], ["Sc", "2c", 0, 0, 0.5], ["Te", "4i", 0.159, 0, 0.5479], ["Te", "4i", 0.1625, 0, 0.0707], ["Te", "4i", 0.4966, 0, 0.2573]], "relaxed_in": "r²SCAN+rVV10", "starting_structure": "a calculated one from the Alexandria database"}, "ground_state": {"method": "r²SCAN+rVV10", "program": "dft", "energy_above_hull_meV_per_atom": 64, "magnetic_order": "none"}, "run_times": {"this_property": ["r²SCAN+rVV10 single point with electric field gradients (12 atoms, 135 k-points): 11 s on 16 vCPUs (AMD EPYC)."]}}